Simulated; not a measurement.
{"formula": "Sr2Au3Ga4Bi", "space_group": "P-4m2", "property": "optical response and colour of a metal", "method": {"name": "r²SCAN", "program": "dft", "known_error": "In our tests on 21 metals, its reflectance near 633 nm missed the measured one by 4 percentage points in the median, but by 19 to 28 in copper, TiN and AuAl₂, and in an earlier test by 38 in VN."}, "notes": ["The spectrum is that of independent particles, without local fields or spin–orbit coupling. The free electrons' damping isn't calculated, but taken as 0.1 eV. The transitions between bands are smeared by 0.1 eV, and their lifetimes, which would smooth peaks and dips, are left out.", "A reflectance is a flat surface's at normal incidence, and the colour is that of its mirror reflection in daylight. They and ε are means over polarisations. The film is free-standing and has that mean ε, and the sunlight is AM1.5G. The sphere is far smaller than the wavelength, and a value for a range is a mean over photon energy.", "r²SCAN puts the filled d bands of Au too high, so any transitions from them begin too low, in a true metal by some tenths of an eV.", "The lowest plasmon is taken as the first energy at which ε₁ rises through zero with an ε₂ under 2, or under 5 if that zero is sharp. The strongest peak of energy loss can lie far higher. Over 8 eV ε₁ often grazes zero, so the plasmon can be many eV wide, and another zero could have counted. Its energy hasn't been tested against measurement."], "structure": {"cell": {"a": 4.546, "c": 11.048}, "sites": [["Sr", "2g", 0, 0.5, 0.2624], ["Au", "1a", 0, 0, 0], ["Au", "2g", 0, 0.5, 0.6191], ["Ga", "1c", 0.5, 0.5, 0.5], ["Ga", "1d", 0, 0, 0.5], ["Ga", "2g", 0, 0.5, 0.8474], ["Bi", "1b", 0.5, 0.5, 0]], "relaxed_in": "r²SCAN", "starting_structure": "a calculated one from the Alexandria database"}, "values": {"unscreened_plasma_energy_of_free_electrons_eV": 4.16, "least_unscreened_plasma_energy_over_polarisations_eV": 2.72, "polarisation_of_plasmon_and_onset": "across c", "lowest_plasmon_eV": 12.16, "interband_onset_eV": null, "reflectance_percent": {"450 nm": 55, "550 nm": 56, "633 nm": 61, "650 nm": 61}, "permittivity_at_633_nm": {"ε1": -7.4, "ε2": 18}, "interband_ε2": {"0.5 eV": 61, "0.75 eV": 69, "1 eV": 47, "1.25 eV": 32, "1.5 eV": 25, "2 eV": 17, "3 eV": 13, "5 eV": 5.2}, "plasmonic_quality_−ε1/ε2_at_633_nm": 0.41, "colour_CIELAB": {"L*": 80, "a*": 2, "b*": 2, "C*": 2}, "sunlight_absorbed_by_an_opaque_piece_percent": 36, "daylight_through_a_10_nm_film_percent": 26, "width_of_hyperbolic_range_eV": 0.0, "absorption_of_a_small_sphere_in_water_um2_per_um3": {"400 to 700 nm": 17, "700 to 1350 nm": 4.7}, "mean_interband_ε2_from_800_to_2500_nm": 47}, "ground_state": {"method": "r²SCAN", "program": "dft", "energy_above_hull_meV_per_atom": 47, "magnetic_order": "none"}, "notes_on_the_results": {"notes": ["The free electrons' plasma energy is 4.16 eV (4.7 across c and 2.7 along c). The plasmon is given for light polarised across c, where the crystal conducts best. With the transitions between bands, the lowest plasmon lies at 12.16 eV, where that polarisation's ε₁ rises through zero and ε₂, with the free electrons' part, is 0.79.", "For light polarised across c, the ε₂ of the transitions between bands is already over 1 at 0.3 eV, the lowest energy that is looked at, so no onset is given. A clear window, in which it stays under 1 just above the plasmon, is looked for only where the plasmon lies under 5 eV.", "At 633 nm, depending on the polarisation, it reflects 64% across c and 56% along c, a contrast of 8 points.", "The absorption of a small sphere of it in water has no strong, clear peak between 0.5 and 5 eV, but rises to 92 μm² per μm³ by 5 eV. The sphere's plasmon needs ε₁ near −3.5 and a small ε₂.", "From 0.38 eV to 0.78 eV, ε₁ is negative for one polarisation and positive for another, and that is the widest of several such stretches. But to count as hyperbolic it has to be larger in size than ε₂ in both, and no such range is 0.05 eV wide. Within that stretch it comes nearest at 0.54 eV, where ε is −30 + 76i across c and 29 + 73i along c."]}, "run_times": {"this_property": ["r²SCAN single point with independent-particle optics (10 atoms, 256 k-points, 128-point k-mesh for the optics, 149 bands, k·p interpolation between the k-points): 2.0 min on 4 vCPUs (AMD EPYC)."]}}